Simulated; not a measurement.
{"formula": "Sr2YPt4Sn3", "space_group": "P-4m2", "property": "Mössbauer parameters", "of": {"nucleus": "119Sn"}, "method": {"name": "r²SCAN", "program": "dft", "known_error": "In our tests its isomer shifts missed 27 measured ones by 0.12 mm/s on average, and its splittings were typically a quarter off, and too large for tin(II)."}, "notes": ["The parameters are for atoms at rest. Velocities are for the γ ray of 23.87 keV. The splitting has the sign of eQVzz, for the excited level's tabulated quadrupole moment Q of −132 mb (Stone, IAEA, INDC(NDS)-0833, 2021). A site's number counts its element's sites in the structure's order.", "The isomer shift is against CaSnO₃ or SnO₂, from the density at the nucleus by a straight line that is fitted to the measured shifts of 27 sites. How well it ranks similar crystals hasn't been tested.", "Spin–orbit coupling is left out, which can move the gradients at and beside Pt and Sn. In our tests it moved some heavy elements' by next to nothing, and Bi's in Bi₂Se₃ by over half."], "structure": {"cell": {"a": 4.645, "c": 11.096}, "sites": [["Sr", "2g", 0, 0.5, 0.2706], ["Y", "1a", 0, 0, 0], ["Pt", "1c", 0.5, 0.5, 0.5], ["Pt", "1d", 0, 0, 0.5], ["Pt", "2g", 0, 0.5, 0.8571], ["Sn", "1b", 0.5, 0.5, 0], ["Sn", "2g", 0, 0.5, 0.6203]], "relaxed_in": "r²SCAN", "starting_structure": "a calculated one from the Alexandria database"}, "values": {"sites": {"Sn1": {"isomer_shift_mm_per_s": 1.62, "quadrupole_splitting_mm_per_s": -0.55, "Vzz_1e21_V_per_m2": 6.58, "asymmetry": 0, "Vzz_axis": "along c"}, "Sn2": {"isomer_shift_mm_per_s": 1.63, "quadrupole_splitting_mm_per_s": 0.34, "Vzz_1e21_V_per_m2": -4.07, "asymmetry": 0.24, "Vzz_axis": "along c (towards a neighbouring Pt)"}}, "mean_isomer_shift_mm_per_s": 1.63}, "ground_state": {"method": "r²SCAN", "program": "dft", "energy_above_hull_meV_per_atom": 55, "magnetic_order": "none"}, "notes_on_the_results": {"notes": ["By Löwdin's projections, Sn1's valence shell holds 1.36 s and 3.01 p electrons, of which the p orbital along the axis of Vzz holds 0.97 electrons, and the two across it 1.02 each on average; Sn2's valence shell holds 1.35 s and 2.83 p electrons, of which the p orbital along the axis of Vzz holds 0.95 electrons, and the two across it 0.94 each on average. These counts move charge from anions to cations, so they compare only between sites with like neighbours, and to about 0.03 electron. In our tests an imbalance of under 0.2 electron followed the gradient poorly. In a few test crystals an s electron was worth about +3.6 mm/s of shift, and a p electron −0.4."]}, "run_times": {"this_property": ["r²SCAN single point with electric field gradients (10 atoms, 1,620 k-points): 25 s on 16 vCPUs (AMD EPYC).", "r²SCAN single point with electric field gradients (10 atoms, 768 k-points): 63 s on 4 vCPUs (AMD EPYC).", "r²SCAN single point (10 atoms, 384 k-points): 55 s on 4 vCPUs (AMD EPYC).", "Together these used 15 vCPU-minutes."]}}